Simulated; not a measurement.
{"series": "A free film of HfO2 with faces that come from the fluorite cube's {111}, 4 layers of cations thick, at its crystal's own lattice, bare", "what_changes": "the phase and its face", "about": "These values are gathered from the members' own records, and the series may have further members that aren't given here. A pair of members is compared in the methods that have both. The methods disagree on it if two put it in opposite orders, each by more than any stated margin, and it's otherwise too close to tell if one is within that margin. Signs are counted likewise. A percentage is null where the mean size is within the margin. Agreement between methods doesn't show that they're right.", "quantities": [{"quantity": "the mean surface energy of its two faces, in J/m²", "methods_and_checks": ["Single points, in VASP unless another code is named, on r²SCAN+rVV10 structures that the learned potential PET-MAD searched, at 0 K with static nuclei. One-shot HSE06 is HSE06's energy and levels on r²SCAN+rVV10's orbitals, without self-consistency. r²SCAN+rVV10's bare surface energies, as means over Wulff shapes, against 17 measured on oxides, nearly all by calorimetry on powders: 28% off on average (our mark is 25%), and 7 are too large in size; the changes between them are 79% off (mark 50%), and 37 of 49 go the right way. This missed our marks. The measurements disagree too: monoclinic ZrO2 has 3.45 J/m² by its heat of solution (Radha et al., 2009), and 1.93 by that of adsorbing water (Drazin and Castro, 2015). r²SCAN+rVV10's shifts of the outer atoms, against 18 from diffraction on TiO2, Al2O3, MgO and ZnO: 64% off on average (our mark is 40%), and 12 are too large in size; 16 of 18 have the right sign. This missed our marks. A search with twice the effort, from another seed, found a lower form, by over 0.02 J/m², in 0 of 40 bare films that keep their phase. The largest gain was 0.00 J/m², or 0% of their mean surface energy. The records give the forms so found, but a film with no such start may have missed as much."], "members": [{"member": "antipolar orthorhombic (Pbca), (211)", "r²SCAN+rVV10": 1.638, "r²SCAN": 1.377, "PBEsol": 1.298, "LDA": 1.549, "one-shot HSE06": 1.239}, {"member": "cubic (Fm-3m), (111)", "note": "It keeps its phase only while its symmetry is held.", "r²SCAN+rVV10": 1.341, "r²SCAN": 1.086, "PBEsol": 1.042, "LDA": 1.299, "one-shot HSE06": 0.981, "HSE06": 0.979}, {"member": "cubic P-43m (the rhombohedral R3m phase before any strain), (111)", "note": "It keeps its phase only while its symmetry is held. Its cut leaves two unlike faces.", "r²SCAN+rVV10": 1.481, "r²SCAN": 1.235, "PBEsol": 1.175, "LDA": 1.42, "one-shot HSE06": 1.124, "HSE06": 1.122}, {"member": "monoclinic (P2₁/c), (-111)", "r²SCAN+rVV10": 1.502, "r²SCAN": 1.261, "PBEsol": 1.177, "LDA": 1.396, "one-shot HSE06": 1.129, "HSE06": 1.125}, {"member": "monoclinic (P2₁/c), (111)", "r²SCAN+rVV10": 1.731, "r²SCAN": 1.49, "PBEsol": 1.405, "LDA": 1.65, "one-shot HSE06": 1.355, "HSE06": 1.351}, {"member": "non-polar orthorhombic (Pbcn), (111)", "note": "A film that we count as having left this phase is 0.21 J/m² lower in r²SCAN+rVV10. Any faces with which it leaves its phase are passed over, so its faces needn't be those that it has at other thicknesses.", "r²SCAN+rVV10": 1.707, "r²SCAN": 1.49, "PBEsol": 1.373, "LDA": 1.575, "one-shot HSE06": 1.358}, {"member": "polar orthorhombic (Pca2₁), (111)", "note": "Its faces have over 11 μC/cm² of uncancelled charge."}, {"member": "polar orthorhombic (Pmn2₁), (011)", "note": "It has left its phase, as it was cut, and its middle fits the monoclinic (P2₁/c) crystal."}, {"member": "polar orthorhombic (Pmn2₁), (110)", "r²SCAN+rVV10": 1.658, "r²SCAN": 1.414, "PBEsol": 1.337, "LDA": 1.58, "one-shot HSE06": 1.293, "HSE06": 1.29}, {"member": "rhombohedral (R3), (111)", "note": "It has left its phase, as it was cut, and its middle fits the polar orthorhombic (Pca2₁) crystal."}, {"member": "tetragonal (P4₂/nmc), (101)", "r²SCAN+rVV10": 1.552, "r²SCAN": 1.313, "PBEsol": 1.239, "LDA": 1.473, "one-shot HSE06": 1.2, "HSE06": 1.198}], "agreement": {"margin": 0.02, "all methods": {"on_each_member's_sign": {"agree": 8, "disagree": 0}, "on_each_pair's_order": {"agree": 24, "disagree": 1, "too_close_to_tell": 3}}, "r²SCAN against r²SCAN+rVV10": {"on_each_member's_sign": {"agree": 8, "disagree": 0}, "on_each_pair's_order": {"agree": 26, "disagree": 0, "too_close_to_tell": 2}, "mean_difference": -0.243, "mean_absolute_difference_as_percent_of_the_mean_size": 15.4, "mean_absolute_difference_in_changes_between_members_as_percent_of_their_mean_size": 9.2}, "PBEsol against r²SCAN+rVV10": {"on_each_member's_sign": {"agree": 8, "disagree": 0}, "on_each_pair's_order": {"agree": 26, "disagree": 0, "too_close_to_tell": 2}, "mean_difference": -0.321, "mean_absolute_difference_as_percent_of_the_mean_size": 20.3, "mean_absolute_difference_in_changes_between_members_as_percent_of_their_mean_size": 10.6}, "LDA against r²SCAN+rVV10": {"on_each_member's_sign": {"agree": 8, "disagree": 0}, "on_each_pair's_order": {"agree": 25, "disagree": 1, "too_close_to_tell": 2}, "mean_difference": -0.0835, "mean_absolute_difference_as_percent_of_the_mean_size": 5.3, "mean_absolute_difference_in_changes_between_members_as_percent_of_their_mean_size": 20.2}, "one-shot HSE06 against r²SCAN+rVV10": {"on_each_member's_sign": {"agree": 8, "disagree": 0}, "on_each_pair's_order": {"agree": 25, "disagree": 0, "too_close_to_tell": 3}, "mean_difference": -0.366, "mean_absolute_difference_as_percent_of_the_mean_size": 23.2, "mean_absolute_difference_in_changes_between_members_as_percent_of_their_mean_size": 11.8}, "HSE06 against r²SCAN+rVV10": {"on_each_member's_sign": {"agree": 6, "disagree": 0}, "on_each_pair's_order": {"agree": 14, "disagree": 0, "too_close_to_tell": 1}, "mean_difference": -0.367, "mean_absolute_difference_as_percent_of_the_mean_size": 23.7, "mean_absolute_difference_in_changes_between_members_as_percent_of_their_mean_size": 7.5}}}, {"quantity": "the film's energy over the compound's usual crystal, in meV per cation", "methods_and_checks": ["Single points, in VASP unless another code is named, on r²SCAN+rVV10 structures that the learned potential PET-MAD searched, at 0 K with static nuclei. One-shot HSE06 is HSE06's energy and levels on r²SCAN+rVV10's orbitals, without self-consistency. r²SCAN+rVV10's bare surface energies, as means over Wulff shapes, against 17 measured on oxides, nearly all by calorimetry on powders: 28% off on average (our mark is 25%), and 7 are too large in size; the changes between them are 79% off (mark 50%), and 37 of 49 go the right way. This missed our marks. The measurements disagree too: monoclinic ZrO2 has 3.45 J/m² by its heat of solution (Radha et al., 2009), and 1.93 by that of adsorbing water (Drazin and Castro, 2015). r²SCAN+rVV10's shifts of the outer atoms, against 18 from diffraction on TiO2, Al2O3, MgO and ZnO: 64% off on average (our mark is 40%), and 12 are too large in size; 16 of 18 have the right sign. This missed our marks. A search with twice the effort, from another seed, found a lower form, by over 0.02 J/m², in 0 of 40 bare films that keep their phase. The largest gain was 0.00 J/m², or 0% of their mean surface energy. The records give the forms so found, but a film with no such start may have missed as much."], "members": [{"member": "antipolar orthorhombic (Pbca), (211)", "r²SCAN+rVV10": 595.7, "r²SCAN": 524.6, "PBEsol": 495.4, "LDA": 569.6, "one-shot HSE06": 489.3}, {"member": "cubic (Fm-3m), (111)", "note": "It keeps its phase only while its symmetry is held.", "r²SCAN+rVV10": 663.5, "r²SCAN": 606.1, "PBEsol": 561.0, "LDA": 611.9, "one-shot HSE06": 574.9, "HSE06": 573.3}, {"member": "cubic P-43m (the rhombohedral R3m phase before any strain), (111)", "note": "It keeps its phase only while its symmetry is held. Its cut leaves two unlike faces.", "r²SCAN+rVV10": 665.3, "r²SCAN": 604.3, "PBEsol": 562.9, "LDA": 619.5, "one-shot HSE06": 574.1, "HSE06": 572.6}, {"member": "monoclinic (P2₁/c), (-111)", "r²SCAN+rVV10": 510.5, "r²SCAN": 428.5, "PBEsol": 400.1, "LDA": 474.3, "one-shot HSE06": 383.6, "HSE06": 382.2}, {"member": "monoclinic (P2₁/c), (111)", "r²SCAN+rVV10": 656.4, "r²SCAN": 564.9, "PBEsol": 532.8, "LDA": 625.5, "one-shot HSE06": 513.7, "HSE06": 512.2}, {"member": "non-polar orthorhombic (Pbcn), (111)", "note": "A film that we count as having left this phase is 0.21 J/m² lower in r²SCAN+rVV10. Any faces with which it leaves its phase are passed over, so its faces needn't be those that it has at other thicknesses.", "r²SCAN+rVV10": 761.3, "r²SCAN": 651.9, "PBEsol": 648.7, "LDA": 776.1, "one-shot HSE06": 575.3}, {"member": "polar orthorhombic (Pca2₁), (111)", "note": "Its faces have over 11 μC/cm² of uncancelled charge.", "r²SCAN+rVV10": 648.6, "r²SCAN": 575.1, "PBEsol": 545.6, "LDA": 620.6, "one-shot HSE06": 536.1, "HSE06": 534.8}, {"member": "polar orthorhombic (Pmn2₁), (011)", "note": "It has left its phase, as it was cut, and its middle fits the monoclinic (P2₁/c) crystal.", "r²SCAN+rVV10": 541.5, "r²SCAN": 459.5, "PBEsol": 433.1, "LDA": 507.6, "one-shot HSE06": 412.7, "HSE06": 411.2}, {"member": "polar orthorhombic (Pmn2₁), (110)", "r²SCAN+rVV10": 713.5, "r²SCAN": 639.5, "PBEsol": 601.9, "LDA": 676.0, "one-shot HSE06": 606.8, "HSE06": 605.1}, {"member": "rhombohedral (R3), (111)", "note": "It has left its phase, as it was cut, and its middle fits the polar orthorhombic (Pca2₁) crystal.", "r²SCAN+rVV10": 638.5, "r²SCAN": 569.3, "PBEsol": 536.8, "LDA": 599.1, "one-shot HSE06": 529.7, "HSE06": 528.3}, {"member": "tetragonal (P4₂/nmc), (101)", "r²SCAN+rVV10": 669.2, "r²SCAN": 605.3, "PBEsol": 566.8, "LDA": 628.5, "one-shot HSE06": 574.1, "HSE06": 572.5}], "agreement": {"margin": 3.0, "all methods": {"on_each_member's_sign": {"agree": 11, "disagree": 0}, "on_each_pair's_order": {"agree": 41, "disagree": 6, "too_close_to_tell": 8}}, "r²SCAN against r²SCAN+rVV10": {"on_each_member's_sign": {"agree": 11, "disagree": 0}, "on_each_pair's_order": {"agree": 50, "disagree": 2, "too_close_to_tell": 3}, "mean_difference": -75.9, "mean_absolute_difference_as_percent_of_the_mean_size": 11.8, "mean_absolute_difference_in_changes_between_members_as_percent_of_their_mean_size": 20.8}, "PBEsol against r²SCAN+rVV10": {"on_each_member's_sign": {"agree": 11, "disagree": 0}, "on_each_pair's_order": {"agree": 52, "disagree": 2, "too_close_to_tell": 1}, "mean_difference": -107.0, "mean_absolute_difference_as_percent_of_the_mean_size": 16.7, "mean_absolute_difference_in_changes_between_members_as_percent_of_their_mean_size": 9.4}, "LDA against r²SCAN+rVV10": {"on_each_member's_sign": {"agree": 11, "disagree": 0}, "on_each_pair's_order": {"agree": 49, "disagree": 3, "too_close_to_tell": 3}, "mean_difference": -32.3, "mean_absolute_difference_as_percent_of_the_mean_size": 5.4, "mean_absolute_difference_in_changes_between_members_as_percent_of_their_mean_size": 21.0}, "one-shot HSE06 against r²SCAN+rVV10": {"on_each_member's_sign": {"agree": 11, "disagree": 0}, "on_each_pair's_order": {"agree": 46, "disagree": 3, "too_close_to_tell": 6}, "mean_difference": -118.0, "mean_absolute_difference_as_percent_of_the_mean_size": 18.3, "mean_absolute_difference_in_changes_between_members_as_percent_of_their_mean_size": 37.7}, "HSE06 against r²SCAN+rVV10": {"on_each_member's_sign": {"agree": 9, "disagree": 0}, "on_each_pair's_order": {"agree": 31, "disagree": 2, "too_close_to_tell": 3}, "mean_difference": -113.0, "mean_absolute_difference_as_percent_of_the_mean_size": 17.8, "mean_absolute_difference_in_changes_between_members_as_percent_of_their_mean_size": 31.4}}}, {"quantity": "the film's gap, in eV", "methods_and_checks": ["Single points, in VASP unless another code is named, on r²SCAN+rVV10 structures that the learned potential PET-MAD searched, at 0 K with static nuclei. One-shot HSE06 is HSE06's energy and levels on r²SCAN+rVV10's orbitals, without self-consistency. The crystals' ionisation energies in HSE06, one-shot or self-consistent, against 9 from photoemission on oxides and GaN: 7% off on average (our mark is 10%), and 3 are too large in size; the changes between them are 71% off (mark 50%), and 24 of 27 go the right way. This missed our marks. A search with twice the effort, from another seed, found a lower form, by over 0.02 J/m², in 0 of 40 bare films that keep their phase. The largest gain was 0.00 J/m², or 0% of their mean surface energy. The records give the forms so found, but a film with no such start may have missed as much. One-shot gaps are wider than self-consistent ones by 10% in TiO2, 32% in CeO2, and within 5% of them in our other compounds that had both."], "members": [{"member": "antipolar orthorhombic (Pbca), (211)", "r²SCAN+rVV10": 4.34, "one-shot HSE06": 5.57}, {"member": "cubic (Fm-3m), (111)", "note": "It keeps its phase only while its symmetry is held.", "r²SCAN+rVV10": 4.57, "one-shot HSE06": 5.76, "HSE06": 5.65}, {"member": "cubic P-43m (the rhombohedral R3m phase before any strain), (111)", "note": "It keeps its phase only while its symmetry is held. Its cut leaves two unlike faces.", "r²SCAN+rVV10": 4.49, "one-shot HSE06": 5.74, "HSE06": 5.62}, {"member": "monoclinic (P2₁/c), (-111)", "r²SCAN+rVV10": 4.28, "one-shot HSE06": 5.5, "HSE06": 5.38}, {"member": "monoclinic (P2₁/c), (111)", "r²SCAN+rVV10": 4.62, "one-shot HSE06": 5.82, "HSE06": 5.7}, {"member": "non-polar orthorhombic (Pbcn), (111)", "note": "A film that we count as having left this phase is 0.21 J/m² lower in r²SCAN+rVV10. Any faces with which it leaves its phase are passed over, so its faces needn't be those that it has at other thicknesses.", "r²SCAN+rVV10": 4.56, "one-shot HSE06": 5.69}, {"member": "polar orthorhombic (Pca2₁), (111)", "note": "Its faces have over 11 μC/cm² of uncancelled charge.", "r²SCAN+rVV10": 3.29, "one-shot HSE06": 4.46, "HSE06": 4.23}, {"member": "polar orthorhombic (Pmn2₁), (011)", "note": "It has left its phase, as it was cut, and its middle fits the monoclinic (P2₁/c) crystal.", "r²SCAN+rVV10": 4.35, "one-shot HSE06": 5.58, "HSE06": 5.46}, {"member": "polar orthorhombic (Pmn2₁), (110)", "r²SCAN+rVV10": 4.07, "one-shot HSE06": 5.29, "HSE06": 5.19}, {"member": "rhombohedral (R3), (111)", "note": "It has left its phase, as it was cut, and its middle fits the polar orthorhombic (Pca2₁) crystal.", "r²SCAN+rVV10": 3.35, "one-shot HSE06": 4.52, "HSE06": 4.29}, {"member": "tetragonal (P4₂/nmc), (101)", "r²SCAN+rVV10": 4.79, "one-shot HSE06": 6.03, "HSE06": 5.9}], "agreement": {"margin": 0.05, "all methods": {"on_each_member's_sign": {"agree": 11, "disagree": 0}, "on_each_pair's_order": {"agree": 50, "disagree": 0, "too_close_to_tell": 5}}, "one-shot HSE06 against r²SCAN+rVV10": {"on_each_member's_sign": {"agree": 11, "disagree": 0}, "on_each_pair's_order": {"agree": 50, "disagree": 0, "too_close_to_tell": 5}, "mean_difference": 1.2, "mean_absolute_difference_as_percent_of_the_mean_size": 28.4, "mean_absolute_difference_in_changes_between_members_as_percent_of_their_mean_size": 7.8}, "HSE06 against r²SCAN+rVV10": {"on_each_member's_sign": {"agree": 9, "disagree": 0}, "on_each_pair's_order": {"agree": 34, "disagree": 0, "too_close_to_tell": 2}, "mean_difference": 1.07, "mean_absolute_difference_as_percent_of_the_mean_size": 25.4, "mean_absolute_difference_in_changes_between_members_as_percent_of_their_mean_size": 12.6}}}, {"quantity": "the crystal's ionisation energy through the film's faces, as their mean, in eV", "methods_and_checks": ["Single points, in VASP unless another code is named, on r²SCAN+rVV10 structures that the learned potential PET-MAD searched, at 0 K with static nuclei. One-shot HSE06 is HSE06's energy and levels on r²SCAN+rVV10's orbitals, without self-consistency. The crystals' ionisation energies in HSE06, one-shot or self-consistent, against 9 from photoemission on oxides and GaN: 7% off on average (our mark is 10%), and 3 are too large in size; the changes between them are 71% off (mark 50%), and 24 of 27 go the right way. This missed our marks. A search with twice the effort, from another seed, found a lower form, by over 0.02 J/m², in 0 of 40 bare films that keep their phase. The largest gain was 0.00 J/m², or 0% of their mean surface energy. The records give the forms so found, but a film with no such start may have missed as much. One-shot gaps are wider than self-consistent ones by 10% in TiO2, 32% in CeO2, and within 5% of them in our other compounds that had both."], "members": [{"member": "antipolar orthorhombic (Pbca), (211)", "r²SCAN+rVV10": 7.6, "one-shot HSE06": 8.36}, {"member": "cubic (Fm-3m), (111)", "note": "It keeps its phase only while its symmetry is held.", "r²SCAN+rVV10": 7.17, "one-shot HSE06": 7.87, "HSE06": 7.83}, {"member": "cubic P-43m (the rhombohedral R3m phase before any strain), (111)", "note": "It keeps its phase only while its symmetry is held. Its cut leaves two unlike faces.", "r²SCAN+rVV10": 7.7, "one-shot HSE06": 8.4, "HSE06": 8.36}, {"member": "monoclinic (P2₁/c), (-111)", "r²SCAN+rVV10": 7.27, "one-shot HSE06": 8.01, "HSE06": 7.97}, {"member": "monoclinic (P2₁/c), (111)", "r²SCAN+rVV10": 7.38, "one-shot HSE06": 8.11, "HSE06": 8.07}, {"member": "non-polar orthorhombic (Pbcn), (111)", "note": "A film that we count as having left this phase is 0.21 J/m² lower in r²SCAN+rVV10. Any faces with which it leaves its phase are passed over, so its faces needn't be those that it has at other thicknesses.", "r²SCAN+rVV10": 7.85, "one-shot HSE06": 8.59}, {"member": "polar orthorhombic (Pca2₁), (111)", "note": "Its faces have over 11 μC/cm² of uncancelled charge."}, {"member": "polar orthorhombic (Pmn2₁), (011)", "note": "It has left its phase, as it was cut, and its middle fits the monoclinic (P2₁/c) crystal."}, {"member": "polar orthorhombic (Pmn2₁), (110)", "r²SCAN+rVV10": 7.17, "one-shot HSE06": 7.93, "HSE06": 7.87}, {"member": "rhombohedral (R3), (111)", "note": "It has left its phase, as it was cut, and its middle fits the polar orthorhombic (Pca2₁) crystal."}, {"member": "tetragonal (P4₂/nmc), (101)", "r²SCAN+rVV10": 7.69, "one-shot HSE06": 8.39, "HSE06": 8.35}], "agreement": {"margin": 0.05, "all methods": {"on_each_member's_sign": {"agree": 8, "disagree": 0}, "on_each_pair's_order": {"agree": 24, "disagree": 0, "too_close_to_tell": 4}}, "one-shot HSE06 against r²SCAN+rVV10": {"on_each_member's_sign": {"agree": 8, "disagree": 0}, "on_each_pair's_order": {"agree": 24, "disagree": 0, "too_close_to_tell": 4}, "mean_difference": 0.729, "mean_absolute_difference_as_percent_of_the_mean_size": 9.7, "mean_absolute_difference_in_changes_between_members_as_percent_of_their_mean_size": 9.6}, "HSE06 against r²SCAN+rVV10": {"on_each_member's_sign": {"agree": 6, "disagree": 0}, "on_each_pair's_order": {"agree": 13, "disagree": 0, "too_close_to_tell": 2}, "mean_difference": 0.678, "mean_absolute_difference_as_percent_of_the_mean_size": 9.2, "mean_absolute_difference_in_changes_between_members_as_percent_of_their_mean_size": 8.1}}}, {"quantity": "the mean surface stress, in N/m", "methods_and_checks": ["Single points, in VASP unless another code is named, on r²SCAN+rVV10 structures that the learned potential PET-MAD searched, at 0 K with static nuclei. One-shot HSE06 is HSE06's energy and levels on r²SCAN+rVV10's orbitals, without self-consistency. It hasn't been checked against measurements. A search with twice the effort, from another seed, found a lower form, by over 0.02 J/m², in 0 of 40 bare films that keep their phase. The largest gain was 0.00 J/m², or 0% of their mean surface energy. The records give the forms so found, but a film with no such start may have missed as much."], "members": [{"member": "antipolar orthorhombic (Pbca), (211)", "r²SCAN+rVV10": 4.03}, {"member": "cubic (Fm-3m), (111)", "note": "It keeps its phase only while its symmetry is held.", "r²SCAN+rVV10": 6.19}, {"member": "cubic P-43m (the rhombohedral R3m phase before any strain), (111)", "note": "It keeps its phase only while its symmetry is held. Its cut leaves two unlike faces.", "r²SCAN+rVV10": 5.95}, {"member": "monoclinic (P2₁/c), (-111)", "r²SCAN+rVV10": 3.17}, {"member": "monoclinic (P2₁/c), (111)", "r²SCAN+rVV10": 3.58}, {"member": "non-polar orthorhombic (Pbcn), (111)", "note": "A film that we count as having left this phase is 0.21 J/m² lower in r²SCAN+rVV10. Any faces with which it leaves its phase are passed over, so its faces needn't be those that it has at other thicknesses.", "r²SCAN+rVV10": 1.69}, {"member": "polar orthorhombic (Pca2₁), (111)", "note": "Its faces have over 11 μC/cm² of uncancelled charge."}, {"member": "polar orthorhombic (Pmn2₁), (011)", "note": "It has left its phase, as it was cut, and its middle fits the monoclinic (P2₁/c) crystal."}, {"member": "polar orthorhombic (Pmn2₁), (110)", "r²SCAN+rVV10": 4.78}, {"member": "rhombohedral (R3), (111)", "note": "It has left its phase, as it was cut, and its middle fits the polar orthorhombic (Pca2₁) crystal."}, {"member": "tetragonal (P4₂/nmc), (101)", "r²SCAN+rVV10": 5.72}]}, {"quantity": "the vacuum's level beside the polarisation's negative face, over that beside its positive one, in eV", "methods_and_checks": ["Single points, in VASP unless another code is named, on r²SCAN+rVV10 structures that the learned potential PET-MAD searched, at 0 K with static nuclei. One-shot HSE06 is HSE06's energy and levels on r²SCAN+rVV10's orbitals, without self-consistency. It hasn't been checked against measurements. A search with twice the effort, from another seed, found a lower form, by over 0.02 J/m², in 0 of 40 bare films that keep their phase. The largest gain was 0.00 J/m², or 0% of their mean surface energy. The records give the forms so found, but a film with no such start may have missed as much."], "members": [{"member": "polar orthorhombic (Pca2₁), (111)", "note": "Its faces have over 11 μC/cm² of uncancelled charge.", "r²SCAN+rVV10": 1.76, "r²SCAN": 1.77, "PBEsol": 1.61, "LDA": 1.6}, {"member": "polar orthorhombic (Pmn2₁), (011)", "note": "It has left its phase, as it was cut, and its middle fits the monoclinic (P2₁/c) crystal.", "r²SCAN+rVV10": 0.0, "r²SCAN": 0.0, "PBEsol": 0.0, "LDA": 0.0}, {"member": "rhombohedral (R3), (111)", "note": "It has left its phase, as it was cut, and its middle fits the polar orthorhombic (Pca2₁) crystal.", "r²SCAN+rVV10": 1.8, "r²SCAN": 1.81, "PBEsol": 1.64, "LDA": 1.63}], "agreement": {"margin": 0.05, "all methods": {"on_each_member's_sign": {"agree": 2, "disagree": 0, "too_close_to_tell": 1}, "on_each_pair's_order": {"agree": 2, "disagree": 0, "too_close_to_tell": 1}}, "r²SCAN against r²SCAN+rVV10": {"on_each_member's_sign": {"agree": 2, "disagree": 0, "too_close_to_tell": 1}, "on_each_pair's_order": {"agree": 2, "disagree": 0, "too_close_to_tell": 1}, "mean_difference": 0.00667, "mean_absolute_difference_as_percent_of_the_mean_size": 0.6, "mean_absolute_difference_in_changes_between_members_as_percent_of_their_mean_size": 0.6}, "PBEsol against r²SCAN+rVV10": {"on_each_member's_sign": {"agree": 2, "disagree": 0, "too_close_to_tell": 1}, "on_each_pair's_order": {"agree": 2, "disagree": 0, "too_close_to_tell": 1}, "mean_difference": -0.103, "mean_absolute_difference_as_percent_of_the_mean_size": 8.7, "mean_absolute_difference_in_changes_between_members_as_percent_of_their_mean_size": 8.9}, "LDA against r²SCAN+rVV10": {"on_each_member's_sign": {"agree": 2, "disagree": 0, "too_close_to_tell": 1}, "on_each_pair's_order": {"agree": 2, "disagree": 0, "too_close_to_tell": 1}, "mean_difference": -0.11, "mean_absolute_difference_as_percent_of_the_mean_size": 9.3, "mean_absolute_difference_in_changes_between_members_as_percent_of_their_mean_size": 9.4}}}, {"quantity": "the polar shift in the film's middle, as a percentage of the crystal's", "methods_and_checks": ["Single points, in VASP unless another code is named, on r²SCAN+rVV10 structures that the learned potential PET-MAD searched, at 0 K with static nuclei. One-shot HSE06 is HSE06's energy and levels on r²SCAN+rVV10's orbitals, without self-consistency. It hasn't been checked against measurements. A search with twice the effort, from another seed, found a lower form, by over 0.02 J/m², in 0 of 40 bare films that keep their phase. The largest gain was 0.00 J/m², or 0% of their mean surface energy. The records give the forms so found, but a film with no such start may have missed as much."], "members": [{"member": "polar orthorhombic (Pca2₁), (111)", "note": "Its faces have over 11 μC/cm² of uncancelled charge.", "r²SCAN+rVV10": 75.0}, {"member": "polar orthorhombic (Pmn2₁), (011)", "note": "It has left its phase, as it was cut, and its middle fits the monoclinic (P2₁/c) crystal."}, {"member": "polar orthorhombic (Pmn2₁), (110)", "r²SCAN+rVV10": 103.0}, {"member": "rhombohedral (R3), (111)", "note": "It has left its phase, as it was cut, and its middle fits the polar orthorhombic (Pca2₁) crystal."}]}]}